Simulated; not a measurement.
{"formula": "Ca2LaFe3O8", "space_group": "Pmc2_1", "property": "band gap", "method": {"name": "HSE06, without phonons or spin–orbit coupling", "program": "dft", "known_error": "In our tests on 44 magnetic insulators of 3d metals, HSE06 missed the measured gap, mostly an edge of absorption, by 0.7 eV on average, and was usually too wide."}, "notes": ["Whether the gap is direct is judged in the zone of the magnetic cell, which is twice as large as the crystal's primitive cell and folds its bands.", "Excitations within a partly filled d shell can absorb light far below this gap.", "The remaining notes are on the crystal's structure and ground state.", "r²SCAN+U can choose the wrong magnetic order, or give one to a crystal that really has none."], "structure": {"cell": {"a": 11.225, "b": 5.586, "c": 5.513}, "sites": [["Ca", "4c", 0.3158, 0.2269, 0], ["La", "2a", 0, 0.241, 0.0608], ["Fe", "2b", 0.5, 0.3145, 0.4804], ["Fe", "4c", 0.1768, 0.2601, 0.5332], ["O", "2a", 0, 0.3253, 0.5241], ["O", "2b", 0.5, 0.3788, 0.1379], ["O", "4c", 0.1485, 0.0244, 0.81], ["O", "4c", 0.2019, 0.4689, 0.2536], ["O", "4c", 0.358, 0.1708, 0.5684]], "relaxed_in": "r²SCAN+U (U = 2.5 eV on Fe)", "starting_structure": "a calculated one from the Open Quantum Materials Database"}, "values": {"band_gap_eV": 3.47, "gap_type": "indirect", "least_direct_gap_eV": 3.58, "sizes_of_the_largest_moments_within_atomic_spheres_μB": {"Fe": 3.93, "O": 0.12}}, "ground_state": {"method": "r²SCAN+U", "program": "dft", "energy_above_hull_meV_per_atom": 0, "band_gap_eV": 2.42, "magnetic_order": "antiferromagnetic"}, "run_times": {"this_property": ["HSE06 single point with band energies (56 atoms, 12 k-points, bands at 7 k-points, spin-polarised): 2.9 min on 32 vCPUs (AMD EPYC)."]}}